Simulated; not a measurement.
{"formula": "Tl3BS3", "space_group": "P2_1/m", "property": "point defect", "of": {"defect": "Cl on S's site", "site": ["S", "4f", 0.2497, 0.5881, 0.178]}, "method": {"name": "r²SCAN supercell at one k-point, searched from several starting structures in PBEsol, corrected for its size, and set against HSE06's band edges", "program": "VASP 6.6.1, with our DFT code for the band edges and the permittivity, and pydefect 0.10.1 for the correction"}, "notes": ["Charges from +1 to −1 were calculated, in a supercell of 56 atoms whose images lie 11.9 Å apart. There, at one mean-value k-point, away from Γ, VASP relaxed twelve defect structures with PBEsol, and then, with r²SCAN, the best at each charge that the defect held. A relaxation stops, often at its first step in the second functional, once it is predicted to gain under 4 meV more in the first or 8 meV in the second, and that gain is counted. One that runs out of steps may have up to 50 meV left. The size correction (after Kumagai and Oba) uses a static permittivity of 22 to 26 by axis. Of two sites it is on the one that is lowest at a charge of +1, by 0.03 eV in PBEsol. Its other charges were started only there, and on another site its levels may differ.", "The band edges are HSE06's, by our DFT code, 1.8 eV apart. Aligned by the mean electrostatic potential, HSE06's valence-band top lies 0.18 eV below r²SCAN's, and its conduction-band bottom 0.07 eV above r²SCAN's, whose gap is 1.52 eV with the supercell's settings. These values leave out spin–orbit coupling, which narrows the ground state's gap by 0.13 eV. Unless it is said below, a deep level stays put while those edges move, so its depth changes by that edge's shift.", "Only the nearest neighbours are listed, so longer bonds may be left out.", "The remaining notes are on the crystal's structure and ground state.", "The gap in r²SCAN is typically 20 to 30% too narrow, by our tests.", "With spin–orbit coupling a gap in r²SCAN is usually too narrow, so it needn't be nearer the real one than the gap without."], "caution": "Some of these results are doubtful; see the notes after them.", "structure": {"cell": {"a": 5.581, "b": 9.807, "c": 6.716, "beta": 97.71}, "sites": [["Tl", "2e", 0.1675, 0.25, 0.0168], ["Tl", "4f", 0.2772, 0.5517, 0.6728], ["B", "2e", 0.6102, 0.25, 0.7393], ["S", "2e", 0.3252, 0.25, 0.5713], ["S", "4f", 0.2497, 0.5881, 0.178]], "relaxed_in": "r²SCAN", "starting_structure": "a measured one from the Crystallography Open Database"}, "values": {"stable_charges": null, "transition_levels": null, "formation_energy_with_fermi_level_at_valence_band_top_eV": null, "formation_energy_with_fermi_level_in_mid_gap_eV": null}, "ground_state": {"method": "r²SCAN", "program": "our DFT code", "energy_above_hull_meV_per_atom": 0, "magnetic_order": "none"}, "notes_on_the_results": {"notes": ["The defect's levels aren't settled, since at a charge of −1 the whole cell rearranged. Started from the same rearrangement, the perfect supercell gains nothing that matters in PBEsol, so the rearrangement is the defect's own, and reaches too far for this cell.", "The study goes on without counting those runs of the defect, so none of the numbers below is settled. As the Fermi level rises through the gap, the defect's charge goes from +1 to 0. (+1/0) is shallow: no deeper state of its electron was found, and a hydrogen-like model with a calculated band mass of 0.34 free-electron masses binds it by under 0.01 eV.", "At a charge of +1, it has 1 B at 1.85 Å, where S had 1 B at 1.82 Å.", "Formation energy, not settled: 0.73 eV with the Fermi level in mid-gap (−0.15 eV at the valence-band top and 1.60 eV at the conduction-band bottom), under the conditions of growth that favour the defect most, with chemical potentials, counted from the elements at 0 K, of −2.20 eV for Cl and −0.93 eV for S, in equilibrium with solid Tl₂S from the Materials Project, solid Tl₄B₉S₉ (structure by analogy) and solid Tl₆SCl₄ from the Materials Project. Where the energy is below zero, the defect would form until it had moved the Fermi level.", "At a charge of −1 at least one starting structure didn't settle, or rearranged the whole cell, and is left out. At a charge of −1 the extra electrons spread widely from each of the search's usual starting structures that settled in PBEsol, whose conduction band lies too low. So three distorted starting structures were relaxed again at a k-point where that band lies 0.45 eV higher. The lowest structure that kept those electrons localised gave no such state back at the usual k-point, with its atoms held. A DX centre isn't ruled out."], "on_the_method": {"known_error": "Twenty donors' levels were 0.15 eV from measured ones on average, but the seven deeper than 0.1 eV were 0.4 off and the worst 1.4; formation energies were 0.5 eV off for Schottky and Frenkel pairs, nearly all in halides, and a like calculation of neutral oxygen vacancies was 0.8 eV off."}}, "run_times": {"this_property": ["Our DFT code, r²SCAN single point (14 atoms, 36 k-points): 4 s on 4 vCPUs (AMD EPYC).", "Our DFT code, r²SCAN single point (14 atoms, 120 k-points): 9 s on 16 vCPUs (Intel Xeon).", "Our DFT code, HSE06 single point with band energies (14 atoms, 32 k-points, bands at 6 k-points): 3.9 min on 16 vCPUs (Intel Xeon).", "Our DFT code, r²SCAN single point with band energies (14 atoms, 72 k-points, bands at 4 k-points): 10 s on 4 vCPUs (AMD EPYC).", "Our DFT code, r²SCAN DFPT Γ-point phonons, permittivity and Born charges with their ground state (14 atoms, 40 k-points, further k-points of its own for the field's response): 85 s on 16 vCPUs (AMD EPYC).", "Our DFT code, r²SCAN DFPT Γ-point phonons with their ground state (14 atoms, 168 k-points): 70 s on 16 vCPUs (AMD EPYC).", "pydefect, finite-size charge corrections, 12 runs: 1 to 3 s each on 4 vCPUs (AMD EPYC), summing to 26 s.", "Its runs, timed or not, include those on the perfect crystal, and any on an element, but not those behind its hull of competing phases."]}}